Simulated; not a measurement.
{"formula": "TiMn3Pt12", "space_group": "P4/mmm", "property": "magnetic ground state among collinear orders", "method": {"name": "r²SCAN", "program": "dft", "known_error": "On metals of V to Ni other than oxides and halides in our tests, it told rightly whether a magnet has a net moment or is an antiferromagnet in 82 of 96, made strong magnets' net moments 14% too large on average, and gave moments to 13 of 22 that have no magnetic order. Its competing phases and elements may have used any of our builds. Put on one zero, their energies agreed within 0.13 meV per atom in nine of ten, but about one magnetic run in fifty ended in another state."}, "notes": ["The moments are spins alone, and a site's is that within a sphere whose radius is about 0.4 of its atom's shortest bond.", "A label such as Mn1 counts that element's sites, in the structure's order.", "The values with spin–orbit coupling rest on a further run, with no atom moved and the spins started along c. All the others leave it out.", "The polarisation is averaged over about 0.1 eV.", "Moments that are too large can reverse the polarisation's sign, as they do in iron.", "In our tests r²SCAN made most magnetic metals' net moments too large, a few by over half. A weak moment can be several times too large, and even a large one may not be real."], "caution": "Some of these results are doubtful; see the notes after them.", "values": {"magnetic_order": "ferromagnetic", "kind_of_order_is_decided_in_this_method": true, "net_moment_μB_per_formula_unit": 13.94, "magnetisation_T": 0.68, "site_moments_μB": {"Ti": -0.05, "Mn1": 4.05, "Mn2": 4.1, "Pt1": 0.05, "Pt2": 0.26, "Pt3": 0.16, "Pt4": 0.1, "Pt5": 0.22}, "spin_polarisation_at_fermi_level_percent": 18, "with_spin_orbit": {"sizes_of_spin_moments_μB": {"Mn": 4.07, "Pt": {"from": 0.04, "to": 0.22}}, "net_spin_moment_μB_per_formula_unit": 13.67}, "without_it_on_the_same_k_points": {"sizes_of_spin_moments_μB": {"Mn": 4.09, "Pt": {"from": 0.04, "to": 0.24}}, "net_spin_moment_μB_per_formula_unit": 13.76}, "list_of_orders": [{"order": "parallel spins", "energy_meV_per_magnetic_atom": 0}, {"order": "spins opposed in none of the Mn1–Mn2 pairs at 3.88 Å, none of the Mn1–Mn1 pairs at 3.91 Å and all of the Mn2–Mn2 pairs at 7.88 Å", "energy_meV_per_magnetic_atom": 4.8}, {"order": "spins opposed in half of the Mn1–Mn2 pairs at 3.88 Å, none of the Mn1–Mn1 pairs at 3.91 Å and all of the Mn2–Mn2 pairs at 7.88 Å", "energy_meV_per_magnetic_atom": 26}, {"order": "spins opposed in all of the Mn1–Mn2 pairs at 3.88 Å, none of the Mn1–Mn1 pairs at 3.91 Å and none of the Mn2–Mn2 pairs at 7.88 Å", "energy_meV_per_magnetic_atom": 37}]}, "structure": {"cell": {"a": 3.914, "c": 15.642}, "sites": [["Ti", "1a", 0, 0, 0], ["Mn", "1b", 0, 0, 0.5], ["Mn", "2g", 0, 0, 0.252], ["Pt", "1c", 0.5, 0.5, 0], ["Pt", "1d", 0.5, 0.5, 0.5], ["Pt", "2h", 0.5, 0.5, 0.2493], ["Pt", "4i", 0, 0.5, 0.1231], ["Pt", "4i", 0, 0.5, 0.3752]], "relaxed_in": "r²SCAN", "starting_structure": "a calculated one from the Alexandria database"}, "ground_state": {"method": "r²SCAN", "program": "dft", "energy_above_hull_meV_per_atom": 3}, "notes_on_the_results": {"notes": ["By their coarse meshes of k-points, the list's energies can be several meV off.", "This is the lowest state found from 15 collinear starts. The list's distances and energies, per Mn, are from rougher runs with fewer k-points, on the structure relaxed from parallel spins. With the full k-points, and relaxed only where that promised a gain, the best other state lies 5.3 meV per Mn higher. The list leaves out further states, from +42 up."]}}